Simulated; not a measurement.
{"formula": "Sr2Ni2In", "space_group": "Immm", "property": "plasma frequency and Fermi velocity", "method": {"name": "r²SCAN", "program": "The DFT code and BoltzTraP2 26.3.1", "known_error": "In our tests on 28 metals, its plasma frequencies missed the measured ones by 13% in the median and were mostly too high, most of all in the magnets Fe and FeSn, at 1.7 and 2.6 times the measured."}, "notes": ["BoltzTraP2 interpolated the bands from 14336 irreducible k-points. The sums over the Fermi surface are at 300 K, without spin–orbit coupling. The plasma frequency is Drude's, unscreened. All electrons are taken to have one mean free path λ, which isn't calculated. Correlations that make electrons heavier are left out.", "These are the figures of the magnetic order that is given, and can change much with that order."], "caution": "The crystal's structure or ground state is in some doubt; see the notes after the results.", "structure": {"cell": {"a": 4.287, "b": 5.713, "c": 9.687}, "sites": [["Sr", "4i", 0, 0, 0.3017], ["Ni", "4g", 0, 0.288, 0], ["In", "2b", 0, 0.5, 0.5]], "relaxed_in": "r²SCAN", "starting_structure": "a calculated one from the Alexandria database"}, "values": {"plasma_frequency_eV": 3.47, "rms_fermi_velocity_1e5_m_per_s": 3.95, "resistivity_times_mean_free_path_1e-16_ohm_m2": 18.0, "lowest_plasma_frequency_eV": 2.01, "highest_plasma_frequency_eV": 4.28, "resistivity_times_mean_free_path_along_best_axis_1e-16_ohm_m2": 13.5, "resistivity_times_mean_free_path_along_worst_axis_1e-16_ohm_m2": 44.2, "spin_polarisation_of_current_percent": -2}, "ground_state": {"method": "r²SCAN", "program": "dft", "energy_above_hull_meV_per_atom": 114, "magnetic_order": "ferromagnetic", "kind_of_order_is_decided_in_this_method": false}, "notes_on_the_results": {"notes": ["The plasma frequency is 4.28 eV along a, 3.71 along b and 2.01 along c, with a root mean square of 3.47.", "The resistivity times λ is 13.5 × 10⁻¹⁶ Ω m² along a, 14.3 along b and 44.2 along c, with a harmonic mean of 18.0.", "The mean plasma frequency is 2.43 eV for the majority spin and 2.48 eV for the minority spin, which add in squares. In these sums the two spins have 0.33 and 0.37 states per eV and atom, with root-mean-square velocities of 4.02 and 3.89 × 10⁵ m/s. With one relaxation time, the current's spin polarisation is 2%, in favour of the minority spin.", "The remaining notes are on the crystal's structure and ground state.", "Another structure of this formula, one built by analogy with a form of Sr₂Pd₂In, in space group C2/c, lies 21 meV per atom below the crystal.", "The magnetic order is undecided, since the lowest states are too close to rank with confidence. DFT often gives a metal weak moments that the real one lacks, so this one's may not be real."]}, "run_times": {"this_property": ["r²SCAN single point with band energies, 28 runs (5 atoms, 800 k-points, spin-polarised): from 13 s (bands at 1,102 k-points) to 60 s (bands at 320 k-points) on 16 vCPUs, summing to 15 min.", "BoltzTraP2, band interpolation and Boltzmann transport, 4 runs (5 atoms, 8 bands): from 7 s (136 irreducible k-points) to 32 s (2,084 irreducible k-points) on 4 vCPUs (AMD EPYC), summing to 55 s.", "BoltzTraP2, band interpolation and Boltzmann transport, 2 runs (5 atoms, 8 bands): 96 s (5,503 irreducible k-points) and 12 min (14,336 irreducible k-points) on 32 vCPUs.", "Together these used 11 vCPU-hours."]}}